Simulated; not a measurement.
{"formula": "RbKAgP", "space_group": "P2_1/m", "property": "refractive index and optical absorption", "method": {"name": "r²SCAN+rVV10 by independent particles, moved to HSE06's gap, without excitons, local fields, phonons or spin–orbit coupling", "program": "dft", "known_error": "In our tests on 54 crystals with direct gaps over 1.2 eV, it missed the refractive index measured below the gap by 3% on average, while Abbe numbers were about a quarter too high, and absorption near the edge was often only half the measured."}, "notes": ["The onsets share the error of HSE06's gap. In our tests on 80 compounds of Cu or Ag, HSE06 missed the measured gap by 0.35 eV on average, and was usually too narrow.", "The remaining notes are on the crystal's structure and ground state.", "The gap in r²SCAN+rVV10 is typically 20 to 30% too narrow, by our tests."], "caution": "Some of these results are doubtful; see the notes after them.", "values": {"refractive_index_at_long_wavelengths": 2.49, "electronic_permittivity": 6.22, "refractive_index_at_589_nm": 3.05, "refractive_index_at_589_nm_by_polarisation": {"at 37° from a": 2.51, "at 51° from c": 3.05, "along b": 3.51}, "birefringence_at_long_wavelengths": 0.416, "birefringence_at_589_nm": 1.001, "abbe_number": null, "onset_of_direct_absorption_at_1_per_μm_eV": 2.15, "onset_above_band_gap_eV": 0.31, "onset_of_direct_absorption_at_10_per_μm_eV": 2.38, "direct_absorption_at_589_nm_per_μm": 0.48, "efficiency_of_an_ideal_solar_cell_0.5_μm_thick_by_direct_absorption_percent": 18.8}, "structure": {"cell": {"a": 6.199, "b": 5.944, "c": 6.482, "beta": 104.48}, "sites": [["Rb", "2e", 0.4578, 0.25, 0.813], ["K", "2e", 0.8057, 0.25, 0.4813], ["Ag", "2a", 0, 0, 0], ["P", "2e", 0.2364, 0.25, 0.2605]], "relaxed_in": "r²SCAN+rVV10", "starting_structure": "a calculated one from the Open Quantum Materials Database"}, "ground_state": {"method": "r²SCAN+rVV10", "program": "dft", "energy_above_hull_meV_per_atom": 2, "magnetic_order": "none"}, "notes_on_the_results": {"notes": ["Every transition is moved up by 0.42 eV, which makes the least direct gap 1.86 eV, as in HSE06. The band gap in HSE06 is 1.84 eV, and without phonons nothing is absorbed between the two.", "The transition across r²SCAN+rVV10's least direct gap, at Γ, is weak: its Kane energy 2|p|²/m is 0.27 eV, as a mean over polarisations. The first transition at that point whose mean Kane energy is 1 eV or more lies 0.29 eV higher.", "Some polarisation reaches 1 per μm at 1.93 eV, and at 2.44 eV all of them do, a spread of 0.51 eV. The first polarisation lies at 20° from c and the last at 44° from c, 64° apart.", "Up to 9 eV, the mean ε₂, smoothed by 0.1 eV, has a peak of 11 at 3.7 eV.", "Light of 589 nm lies above the direct gap, so the index there is the real part of a complex one, which we haven't tested and which can change fast with the wavelength. The mean index rises by 0.4509 from 656 to 486 nm, for an Abbe number of 4.6, which doesn't count, since the crystal absorbs at or near those wavelengths.", "Sunlight (AM1.5G) offers 18.7 mA/cm² above the band gap of 1.84 eV, of which a film 500 nm thick on a mirror, with no reflection at its front, absorbs 13.4. With only the radiative loss of a perfect absorber with that gap, a film's efficiency would be 18.8%."]}, "run_times": {"this_property": ["HSE06 single point with band energies (8 atoms, 72 k-points, bands at 4 k-points): 18 s on 16 vCPUs (Intel Xeon).", "r²SCAN+rVV10 single point with independent-particle optics (8 atoms, 80 k-points, 84 bands, k·p interpolation between the k-points): 34 s on 4 vCPUs (Intel Xeon).", "r²SCAN+rVV10 single point with independent-particle optics (8 atoms, 80 k-points, 1 k-point for the optics, 14 empty bands): 22 s on 4 vCPUs (Intel Xeon).", "Together these used 8.5 vCPU-minutes."]}}